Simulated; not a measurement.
{"formula": "MgRu2Si2", "space_group": "P4/mbm", "property": "relaxed structure and formation energy", "method": {"name": "r²SCAN", "program": "dft", "known_error": "On alloys and other crystals with few anions or none in our tests, it missed measured formation enthalpies by 0.05 eV per atom and volumes by 1.5% on average. Its competing phases and elements may have used any of our builds. Put on one zero, their energies agreed within 0.13 meV per atom in nine of ten, but about one magnetic run in fifty ended in another state."}, "notes": ["A learned potential took the relaxation's first steps, and DFT finished it. No distortion of lower symmetry was looked for, except any that an order of spins or orbitals brings, so the crystal may be unstable against one.", "The hull is built from a list of measured and predicted phases of these elements, in the same method. Most of those were relaxed by a learned potential and then loosely by DFT, which in a few left the potential's cell as it was.", "In our tests the cohesive energies of 22 transition metals missed by 0.4 eV per atom on average, and a compound carries its elements' errors in proportion.", "The states at the Fermi level are averaged over about 0.1 eV.", "The formation energy is relative to hcp Mg, hcp Ru and diamond Si.", "Our list of phases has no other structure of this formula, so none was compared."], "values": {"formation_energy_eV_per_atom": -0.543, "energy_above_hull_meV_per_atom": 32, "cohesive_energy_eV_per_atom": 5.27, "band_gap_eV": 0.0, "states_at_fermi_level_per_eV_per_atom": 0.33, "unenhanced_sommerfeld_coefficient_mJ_per_K2_per_mol_of_atoms": 0.77, "density_g_per_cm3": 6.82, "volume_Å3_per_atom": 13.75, "magnetic_order": "none", "dimensions_of_bonding": 3, "is_polar": false, "nearest_neighbours_Å": {"Ru–Si": 2.48, "Mg–Si": 2.7}, "neighbours": {"Mg": "4 Si at 2.70 Å, 2 Mg at 2.84 Å and 8 Ru at 2.99 Å", "Ru": "6 Si (4 at 2.48 and 2 at 2.49 Å), 3 Ru (2 at 2.84 and 1 at 3.05 Å) and 4 Mg at 2.99 Å", "Si": "6 Ru (4 at 2.48 and 2 at 2.49 Å), 3 Si (1 at 2.69 and 2 at 2.84 Å) and 2 Mg at 2.70 Å"}, "lowest_mixture_of_other_formulas": [{"formula": "MgRuSi", "space_group": "Pnma", "share_of_atoms": 0.6, "formation_energy_eV_per_atom": -0.518, "structure_is_from": "OQMD"}, {"formula": "RuSi", "space_group": "P2_13", "share_of_atoms": 0.4, "formation_energy_eV_per_atom": -0.66, "structure_is_from": "the Materials Project"}], "energy_above_that_mixture_meV_per_atom": 32}, "structure": {"cell": {"a": 6.959, "c": 2.84}, "sites": [["Mg", "2a", 0, 0, 0], ["Ru", "4h", 0.1549, 0.6549, 0.5], ["Si", "4g", 0.3631, 0.8631, 0]], "relaxed_in": "r²SCAN", "before_relaxation": {"source": "a calculated one from the Open Quantum Materials Database", "space_group": "P4/mbm", "cell": {"a": 7.015, "c": 2.862}, "sites": [["Mg", "2a", 0, 0, 0], ["Ru", "4h", 0.1555, 0.6555, 0.5], ["Si", "4g", 0.3629, 0.8629, 0]]}}, "notes_on_the_results": {"notes": ["The relaxed crystal is itself among the listed phases, one from OQMD.", "No lower state came from starting with parallel spins."]}, "run_times": {"relaxation_and_ground_state": ["The learned potential PET-MAD, first guess at the structure, which DFT may not use (10 atoms): 11 s on 4 vCPUs (AMD EPYC).", "r²SCAN single point, 5 runs (10 atoms): from 8 s (216 k-points, light settings) to 12 s (600 k-points) on 4 vCPUs (AMD EPYC), summing to 50 s.", "r²SCAN relaxation (10 atoms, 288 k-points, 6 steps): 15 s on 4 vCPUs (AMD EPYC).", "r²SCAN single point with band energies (10 atoms, 350 k-points, bands at 178 k-points): 6 s on 16 vCPUs (AMD EPYC).", "Together these used 6.7 vCPU-minutes."]}}